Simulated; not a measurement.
{"formula": "WSe2", "space_group": "P6_3/mmc", "property": "relaxed structure and ground state", "method": {"name": "r²SCAN", "program": "VASP 6.6.1", "in_general": "The crystal is relaxed with density functional theory in VASP, a plane-wave PAW code, using r²SCAN, a meta-GGA functional, with spin. DFT starts from a learned potential's guess (PET-MAD or PET-OMat) where that lies near the starting structure, and from the starting structure too where the guess goes far. A few collinear magnetic orders are tried wherever a moment survives, and the relaxation keeps the starting symmetry unless such an order lowers it. All this is at 0 K, for perfectly ordered crystals, without zero-point energy, spin–orbit coupling, a Hubbard U or long-range dispersion forces. VASP gives the energies, forces and stresses, and our own optimiser moves the atoms and the cell, with the stress corrected for the finite cutoff."}, "structure": {"cell": {"a": 3.314, "c": 13.721}, "sites": [["W", "2c", "1/3", "2/3", 0.25], ["Se", "4f", "1/3", "2/3", 0.6289]], "relaxed_in": "r²SCAN", "starting_structure": "a measured one from the Crystallography Open Database", "before_relaxation": {"space_group": "P6_3/mmc", "cell": {"a": 3.282, "c": 12.96}, "sites": [["W", "2c", "1/3", "2/3", 0.25], ["Se", "4f", "1/3", "2/3", 0.6211]]}}, "values": {"volume_Å3_per_atom": 21.74, "density_g_per_cm3": 8.7, "formation_energy_eV_per_atom": -0.61, "cohesive_energy_eV_per_atom": 4.96, "band_gap_eV": 1.33, "least_direct_gap_eV": 1.59, "magnetic_order": "none"}, "measured": ["Measured at an unlisted temperature: a = 3.282 Å and c = 12.960 Å (Schutte et al., Journal of Solid State Chemistry, 1987; COD 9012193). The relaxed volume is 8.0% larger. In the measured cell, the relaxed fractional coordinates put every atom within 0.11 Å of its measured place."], "notes_on_the_results": {"notes": ["Relaxed WSe₂: space group P6_3/mmc, 6 atoms in the primitive cell, 21.74 Å³ per atom, 8.70 g/cm³", "Neighbours: W has 6 Se at 2.53 Å and 6 W at 3.31 Å [WSe₆ trigonal prism]. Se has 3 W at 2.53 Å.", "The strongest bonds, judged by their lengths, form layers, and the shortest contact between those is Se–Se at 4.02 Å.", "Formation energy: −0.610 eV per atom, from bcc W (space group Im-3m) and trigonal Se (space group P3_121).", "Magnetism: no moments survive from a start with parallel spins.", "Band gap (r²SCAN): 1.33 eV, indirect, from Γ to a point near k = (0.18, 0.18, 0). The least direct gap is 1.59 eV, at K. Here k is in the reciprocal axes of the conventional cell."]}, "run_times": {"this_calculation": ["VASP, r²SCAN single point (6 atoms, 72 k-points, spin-polarised, light settings): 46 s on 4 vCPUs (AMD EPYC).", "The learned potential PET-OMat, finite-difference Hessian to precondition DFT's relaxation, 2 runs (6 atoms): 7 to 8 s each on 4 vCPUs (AMD EPYC).", "VASP, r²SCAN relaxation, 2 runs (6 atoms): 2.0 min (243 k-points, 3 steps) and 2.2 min (72 k-points, 4 steps) on 4 vCPUs (AMD EPYC).", "VASP, r²SCAN single point with band energies (6 atoms, 98 k-points, bands at 96 k-points): 88 s on 4 vCPUs (AMD EPYC).", "Together these used 27 vCPU-minutes."]}}